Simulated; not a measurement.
{"formula": "MgTi2O2(PO4)2", "space_group": "P2_1/c", "property": "lattice thermal conductivity", "of": {"temperature_K": 300}, "method": {"name": "the phonons' Boltzmann equation with three-phonon, four-phonon and isotope scattering, and wave-like tunnelling between branches, on forces from r²SCAN", "program": "The DFT code, phono3py 4.13 and FourPhonon 1.3, with our own scripts for the force constants", "known_error": "In our test of r²SCAN near 300 K on 44 crystals that are bonded in three dimensions, it lay typically 13% above single crystals' measured values and 50% above polycrystals', and one in ten was off by a factor of 2."}, "notes": ["The crystal is taken as perfectly ordered, and any mixing of its elements on one kind of site, as in a solid solution, would usually lower the conductivity, and greatly if their masses differ widely.", "The conductivity is a mean over directions, for the perfect lattice as it is at 0 K, whether or not that survives to this temperature.", "The force constants were fitted to the forces in 70 randomly displaced supercells, with Born charges found by perturbation theory with r²SCAN.", "The strongest bonds set the cubic forces' share, which says little of a loosely held atom.", "The carriers' medians are weighted by the heat that each mode carries, and that of the free path needn't be the product of the other two. These medians follow whichever modes still carry the heat, so more scattering can raise them.", "Branches are counted from the lowest at each wavevector.", "The phonons' mesh has 175 wavevectors, and a listed mode's share of the heat is that of all its equivalent wavevectors together. The modes nearest Γ also stand for the longer waves that the mesh misses, so their shares, and those of the lowest frequencies, depend on the mesh.", "Tunnelling between branches is in the conductivity, and is left out of the shares of the heat and of the medians.", "The grains' walls are taken to scatter every phonon. The values by axis within one grain have the bulk crystal's tunnelling.", "An element's sites are numbered in the order in which the structure lists them.", "Wavevectors q are in the reciprocal axes of the conventional cell.", "The remaining notes are on the crystal's structure and ground state.", "In a wide-gap oxide of Ti, V, Nb, Ta, Mo or W, the gap in r²SCAN is typically 0 to 15% below the measured edge of absorption, by our tests."], "structure": {"cell": {"a": 7.36, "b": 7.404, "c": 7.323, "beta": 119.47}, "sites": [["Mg", "2a", 0, 0, 0], ["Ti", "4e", 0.2665, 0.2225, 0.793], ["P", "4e", 0.2444, 0.6216, 0.9947], ["O", "4e", 0.0593, 0.7481, 0.4134], ["O", "4e", 0.2139, 0.0034, 0.3136], ["O", "4e", 0.2313, 0.1607, 1.0015], ["O", "4e", 0.2592, 0.5083, 0.1768], ["O", "4e", 0.443, 0.7336, 0.0716]], "relaxed_in": "r²SCAN", "starting_structure": "a calculated one from the Materials Project"}, "values": {"conductivity_W_per_m_K": 5.7, "conductivity_by_axis_W_per_m_K": {"a": 5.9, "b": 5.4, "c": 5.4}, "principal_conductivities_W_per_m_K": [5.3, 5.4, 6.4], "isotopically_pure_conductivity_W_per_m_K": 5.7, "conductivity_in_100_nm_grains_W_per_m_K": 4.2, "conductivity_by_axis_within_one_100_nm_grain_W_per_m_K": {"a": 4.3, "b": 4.0, "c": 4.1}, "frequency_below_which_heat_is_carried_in_100_nm_grains_cm-1": {"50%": 97, "90%": 297}, "percent_of_heat_by_the_lowest_three_branches_in_100_nm_grains": 58, "lattice_thermal_diffusivity_mm2_per_s": 2.4, "isochoric_heat_capacity_MJ_per_m3_K": 2.35, "heat_carriers": {"median_free_path_nm": 28, "median_speed_km_per_s": 3.7, "median_lifetime_ps": 6.7, "percent_of_heat_capacity_that_carries_half_the_heat": 0.81}, "frequency_below_which_heat_is_carried_cm-1": {"50%": 79, "90%": 234}, "percent_of_heat_by_frequency_cm-1": {"0 to 50": 20, "50 to 100": 45, "100 to 150": 13, "150 to 200": 8, "200 to 250": 5, "250 to 300": 2, "300 to 350": 2, "350 to 400": 1, "over 400": 4}, "percent_of_heat_by_branch": {"1": 24, "2": 30, "3": 15, "4": 2, "5": 1, "6": 2, "7 to 90": 25}, "modes_that_carry_the_most_heat": [{"branch": 2, "at": "q = (0, 1/5, 0)", "equivalent_wavevectors": 2, "frequency_cm-1": 43, "speed_km_per_s": 4.5, "lifetime_ps": 38, "percent_of_heat": 4.1}, {"branch": 2, "at": "q = (0, 0, 1/7)", "equivalent_wavevectors": 2, "frequency_cm-1": 37, "speed_km_per_s": 4.8, "lifetime_ps": 44, "percent_of_heat": 4.0}, {"branch": 1, "at": "q = (1/5, 0, 0)", "equivalent_wavevectors": 2, "frequency_cm-1": 41, "speed_km_per_s": 3.7, "lifetime_ps": 46, "percent_of_heat": 3.1}, {"branch": 3, "at": "q = (0, 0, 1/7)", "equivalent_wavevectors": 2, "frequency_cm-1": 54, "speed_km_per_s": 7.3, "lifetime_ps": 13, "percent_of_heat": 2.7}, {"branch": 2, "at": "q = (1/5, 0, 0)", "equivalent_wavevectors": 2, "frequency_cm-1": 51, "speed_km_per_s": 4.5, "lifetime_ps": 27, "percent_of_heat": 2.7}, {"branch": 2, "at": "q = (1/5, 0, −1/7)", "equivalent_wavevectors": 2, "frequency_cm-1": 45, "speed_km_per_s": 4.7, "lifetime_ps": 21, "percent_of_heat": 2.5}, {"branch": 3, "at": "q = (0, 1/5, 0)", "equivalent_wavevectors": 2, "frequency_cm-1": 60, "speed_km_per_s": 6.0, "lifetime_ps": 12, "percent_of_heat": 2.2}, {"branch": 3, "at": "q = (1/5, 0, −1/7)", "equivalent_wavevectors": 2, "frequency_cm-1": 74, "speed_km_per_s": 7.4, "lifetime_ps": 7.8, "percent_of_heat": 2.2}], "heat_capacity_weighted_anharmonic_linewidth_percent_of_frequency": 1.7, "cubic_forces_at_classical_thermal_displacements_percent_of_harmonic": 13, "four_phonon_percent_of_heat_carrying_phonons_scattering": 9, "tunnelling_percent_of_conductivity": 11}, "ground_state": {"method": "r²SCAN", "program": "dft", "energy_above_hull_meV_per_atom": 0, "magnetic_order": "none"}, "notes_on_the_results": {"notes": ["The direction of the lowest principal value lies 16° from c.", "The conductivity would be 10% higher without four-phonon scattering, and unchanged in the relaxation-time approximation.", "Our own correction for the longest sound waves, which phono3py's mesh samples poorly, gives 16% of the conductivity.", "Tunnelling isn't calculated again for the mean values without four-phonon scattering, with one isotope of each element and in grains, but is held at 0.63 W/(m K).", "By the fitted force constants, the lowest optical mode at Γ is 109 cm⁻¹, with 91% of its kinetic energy on O (37% on O4 and 20% on O1); and the lowest mode of the waves that double the cell, at q = (1/2, 0, 0), is 78 cm⁻¹, moving the atoms mostly along c, with 47% of its kinetic energy on O (15% on O2 and 13% on O4), 28% on Ti and 15% on P.", "A separate calculation of its harmonic spectrum, by frozen waves, found no imaginary mode at its own wavevectors."]}, "run_times": {"this_property": ["Drawing of randomly displaced supercells: 4 s on 4 vCPUs (AMD EPYC).", "r²SCAN single point, 74 runs: from 10 s (90 atoms, 4 k-points) to 38 s (150 atoms, 4 k-points) on 16 vCPUs (AMD EPYC), summing to 26 min.", "r²SCAN DFPT permittivity and Born charges with their ground state (30 atoms, 36 k-points, further k-points of its own for the field's response): 22 s on 16 vCPUs (AMD EPYC).", "phono3py and FourPhonon, phonon Boltzmann transport with three-phonon scattering and randomly sampled four-phonon processes, after a fit of force constants to given forces (30 atoms, 175 three-phonon q-points): 9.7 min on 16 vCPUs (Intel Xeon).", "Together these used 9.5 vCPU-hours."]}}